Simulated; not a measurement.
{"formula": "P", "space_group": "Amm2", "property": "band gap under pressure", "method": {"name": "r²SCAN+rVV10, from cells of slightly less and more volume with the shape and atoms relaxed, at 0 K", "program": "dft", "known_error": "In our tests of r²SCAN on nine mostly stiff crystals without moments, the gap's dE/d ln V was on average 1.0 eV from the measured one and its dE/dP 7 meV per GPa, though a soft crystal's error per GPa can be many times that."}, "notes": ["Its molecules, chains or layers are only weakly bound to one another, so the modulus, and any slope per GPa, is rough."], "caution": "The crystal's structure or ground state is in some doubt; see the notes after the results.", "values": {"gap_slope_with_pressure_meV_per_GPa": -263, "gap_slope_with_log_volume_eV": 4.34, "least_direct_gap_slope_with_log_volume_eV": 2.08, "hydrostatic_bulk_modulus_GPa": 16.5}, "measured": ["Measured on P (red): bulk modulus 10.9 GPa (298 K).", "Measured on P (black, Cmce): bulk modulus 30 GPa."], "structure": {"cell": {"a": 3.251, "b": 9.983, "c": 7.926}, "sites": [["P", "2a", 0, 0, 0], ["P", "2b", 0.5, 0, 0.1762], ["P", "4d", 0, 0.1173, 0.5223], ["P", "4e", 0.5, 0.1759, 0.3511]], "relaxed_in": "r²SCAN+rVV10", "starting_structure": "a calculated one from the Alexandria database"}, "ground_state": {"method": "r²SCAN+rVV10", "program": "dft", "energy_above_hull_meV_per_atom": 61, "band_gap_eV": 1.02, "magnetic_order": "none"}, "notes_on_the_results": {"notes": ["With 2% less and more volume (steps of 0.02 in ln V), and the shape and atoms relaxed, the pressure changes by +0.36 and −0.30 GPa, which is a bulk modulus of 16.5 GPa. Each 1% of volume changes a by 0.04%, b by 0.41% and c by 0.55%.", "The r²SCAN+rVV10 gap changes by −89 meV when squeezed and by +85 meV when stretched, so dE/d ln V is 4.34 eV and dE/dP is −263.5 meV per GPa.", "The least direct gap changes by −40 meV when squeezed and by +43 meV when stretched, so its dE/d ln V is 2.08 eV and its dE/dP is −126.4 meV per GPa.", "The remaining notes are on the crystal's structure and ground state.", "The crystal's relaxation moved far from the starting structure.", "The crystal lies 61 meV per atom above another structure of this formula, in space group P2/c, whose strongest bonds, judged by their lengths, form layers.", "At its size, the gap in r²SCAN+rVV10 is typically 20 to 40% too narrow, by our tests, and can be under half the real one."]}, "run_times": {"this_property": ["r²SCAN+rVV10 relaxation in a fixed cell, 8 runs (6 atoms, 300 k-points): from 5 s (3 steps) to 16 s (5 steps) on 16 vCPUs (Intel Xeon), summing to 65 s.", "r²SCAN+rVV10 single point with band energies, 3 runs (6 atoms, 72 k-points): from 4 s (bands at 49 k-points) to 6 s (bands at 62 k-points) on 4 vCPUs (AMD EPYC), summing to 15 s.", "Together these used 18 vCPU-minutes."]}}